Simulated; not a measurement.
{"step": "CoH(PF3)* → Co(PF3)* + H*", "face": "CoSi₂(110)", "about": "Part of a network of reactions for the thermal atomic layer deposition of CoSi2 on itself. The slab was cut from the crystal at rev-vdW-DF2's lattice (a = 5.349 Å), and is 7.6 Å thick, with its lowest 60% of atoms held and Co and Si outermost. In rev-vdW-DF2 its surface energy is 16% above that of the lowest face that was tried, (111), at chemical potentials midway between those of the film's equilibria with its two neighbouring solids. In rev-vdW-DF2's tests of this slab with Cl, CO and an adatom, a finer k-mesh than the energies' moved an energy of adsorption by up to 0.03 eV (1.8%), a wider cell (where the site was the same) by 0.02 eV (1.3%), and more held layers by 0.03 eV (1.8%), where the percentages are of those energies' mean size.", "method": "Plane-wave PAW DFT in our DFT code. rev-vdW-DF2 made the structures and vibrations, from starts that learned potentials proposed, and r²SCAN+rVV10, optB88-vdW and RPBE are single points on those structures. optB88-vdW is close kin to rev-vdW-DF2, so their agreement shows little, and RPBE has no dispersion, so it binds large fragments too weakly. A star marks what is adsorbed. Each fragment is alone in its cell on a clean face, where a film that grows is crowded and rough. Energies are electronic, with no zero-point energy unless they say so. The slab is Co30Si60, with its lowest 54 atoms held, in a cell of 1.21 nm² by 25 Å, with a dipole correction. Its k-mesh is 2×2 shifted for structures and 3×3 shifted for energies, which are extrapolated from a Gaussian smearing of 0.2 eV. Each energy had a search for lower electronic states. rev-vdW-DF2's also tested for a magnet, and the other methods have spin only where it found one. Wavenumbers are with the slab held still, so by the reduced mass the stretch of a bond to one of its atoms is too low, by up to about half where that atom is much the lighter. Reactants and products are each at their lowest found, and apart, from runs that aren't among those timed here. Atoms count as bonded within 1.22 times the sum of their covalent radii plus 0.1 Å, and hollows of different stacking aren't told apart.", "search": "The learned potential PET-MAD began 18 scans and 40 guesses with the bonds half made, and refined the lowest, which it also tried at 24 other places. Another learned potential climbed from 32 copies of the lowest tops. DFT tried 1 of the lowest paths, and a lower one may exist. Moves between sites and conformers are taken to be faster than the step. One calculator jumped between all these structures, which is the likely cause of any warning on its trajectory's energy.", "known_errors": ["Against 15 barriers of small molecules on Ru, Rh, Ir and NiAl, derived from measurements (three are those of functionals that match molecular beams, one of them RPBE), the mean absolute error was 0.41 eV (46% of the mean size) in rev-vdW-DF2, 0.50 (55%) in r²SCAN+rVV10, 0.35 (39%) in optB88-vdW and 0.16 (18%) in RPBE. On average rev-vdW-DF2 put the 7 from the gas 0.56 eV (77%) too low, the 5 splittings on the surface 0.29 eV (31%) too low and the 3 recombinations 0.28 eV (22%) too high. In rev-vdW-DF2, 29 differences between them of over 0.2 eV (0.87 on average) were 58% off, and 86% had the right sign. So rev-vdW-DF2 missed our pass mark (0.2 eV and 25%, with differences under 50% off and 85% right in sign). RPBE met it. Trends between faces are barely tested. No measured case had a halogen, a precursor or a large ligand, or was on Mo or a silicide.", "In all 26 whole reactions that were checked against tabulated enthalpies (of metal halides, carbonyls and RuO₄), all four methods put the way from the gaseous precursor to the film too far uphill, by a mean 1.6 to 1.9 eV a molecule (47% to 57% of the mean size). Their spread doesn't show this error, and how it's shared among the steps is unknown.", "A random 162 steps were searched again on PET-MAD alone, about three times as hard and from another seed. In rev-vdW-DF2 its top was over 0.1 eV lower (about 14% of a typical barrier) in 24, and that much higher in 11. Only 10 of the lower ones were converged saddles that lead to the products, and those were at most 0.5 eV lower.", "As a test of the program alone, VASP made r²SCAN+rVV10 single points on the same structures for 1099 steps of smaller fragments without spin. Its barriers differed from our DFT code's by a mean 0.004 eV (0.6% of their mean size), and by at most 0.03."], "outcome": "The top is a saddle that was converged on DFT's forces, with a negative curvature along its mode. DFT relaxations from its two sides gave the structures before and after it. Those could stop at 0.05 eV/Å, so either may be a shelf and no true minimum.", "top_above_the_reactants_eV": {"rev-vdW-DF2": 0.04, "r²SCAN+rVV10": 0.03, "optB88-vdW": 0.04, "RPBE": 0.05, "range": "0.02 eV, of values near zero (0.01 eV without RPBE)"}, "reaction_energy_eV": {"rev-vdW-DF2": -0.68, "r²SCAN+rVV10": -0.77, "optB88-vdW": -0.69, "RPBE": -0.68, "range": "0.09 eV, 13% of their mean size (0.09 eV without RPBE)", "signs": "agree"}, "rates": {"about": "By transition-state theory, at kT/h over the highest in free energy of the top and the two sides, with no tunnelling, diffusion or count of equivalent paths. Where two fragments meet, a constant is per site, and is to be multiplied by both coverages. The adsorbate's atoms vibrate harmonically on a rigid slab, with imaginary modes and those under 50 cm⁻¹ raised to that, which understates the entropy of what is loosely bound.", "°C": [200, 300, 400], "forward": {"rev-vdW-DF2_zero_point_change_to_the_top_eV": -0.03, "rev-vdW-DF2_prefactor_over_the_top_at_300_°C_per_s": "7.0e+12", "log10_rate_constant_per_s": {"rev-vdW-DF2": [12.7, 12.8, 12.8], "r²SCAN+rVV10": [12.8, 12.8, 12.9], "optB88-vdW": [12.7, 12.8, 12.8], "RPBE": [12.6, 12.7, 12.7], "range": [0.2, 0.1, 0.2], "range_without_RPBE": [0.1, 0.0, 0.1]}}, "backward": {"rev-vdW-DF2_zero_point_change_to_the_top_eV": -0.04, "rev-vdW-DF2_prefactor_over_the_top_at_300_°C_per_s": "9.3e+12", "log10_rate_constant_per_s": {"rev-vdW-DF2": [5.7, 7.0, 7.9], "r²SCAN+rVV10": [4.8, 6.3, 7.3], "optB88-vdW": [5.6, 6.9, 7.9], "RPBE": [5.6, 6.9, 7.8], "range": [0.9, 0.7, 0.6], "range_without_RPBE": [0.9, 0.7, 0.6]}}}, "in_rev-vdW-DF2": {"apart": {"CoH(PF3)*": "Co to 3 Co and 6 Si; H to 1 Co and 1 Si", "Co(PF3)*": "Co to 4 Co and 6 Si", "H*": "H to 1 Co and 1 Si"}, "along_the_path": {"before": {"eV_against_the_top_on_the_structures_mesh": -0.04, "parting_Co1–H6_Å": 1.7, "bonded": "Co to 3 Co and 6 Si; H to 1 Co and 1 Si"}, "top": {"eV_against_the_top_on_the_structures_mesh": 0.0, "parting_Co1–H6_Å": 2.08, "bonded": "Co to 3 Co and 6 Si; H to 1 Co and 1 Si"}, "after": {"eV_against_the_top_on_the_structures_mesh": -0.63, "parting_Co1–H6_Å": 3.99, "bonded": "Co to 4 Co and 6 Si; H to 1 Co and 1 Si"}}, "at_the_top": {"bonds_to_the_slab_Å": {"Co1–Si(s)": [2.36, 2.41, 2.49, 2.6, 2.64, 2.67], "Co1–Co(s)": [2.64, 2.69, 2.72], "H6–Co(s)": [1.59], "H6–Si(s)": [1.75]}, "own_bonds_Å": {"Co1–P3": 2.07, "F2–P3": 1.58, "P3–F4": 1.58, "P3–F5": 1.58}, "bader_charge_e": -0.48, "bader_charges_e": {"Co1": -0.07, "F2": -0.8, "P3": 2.36, "F4": -0.79, "F5": -0.79, "H6": -0.38}, "work_function_eV": {"clean": 5.09, "with_it": 5.11}, "d_band_centre_of_the_bonded_atoms_when_clean_eV": -1.27, "largest_move_of_a_slab_atom_Å": 0.19, "wavenumbers_cm-1": "382i 25 44 57 108 128 166 209 241 304 351 358 494 815 822 824 858 1494", "structure_Å": "Co1 0.00 0.00 0.29; F2 -1.65 -0.70 2.92; P3 -0.29 -0.15 2.34; F4 -0.19 1.14 3.23; F5 0.68 -1.07 3.18; H6 1.37 1.34 1.10; Co(s) 0.62 -1.61 -1.82; Si(s) 1.34 0.58 -1.95; Si(s) -1.30 -0.33 -1.94; Co(s) 2.48 0.98 0.01; Co(s) -2.51 -0.75 -0.04; Si(s) -1.97 1.48 -0.01; Si(s) -0.72 -2.22 -0.06; Si(s) 0.77 2.50 -0.06; Si(s) 2.03 -1.25 -0.04"}}, "run_times": ["a search for a fragment's poses with the learned potential PET-MAD (96 atoms): 1,131 s on 16 vCPUs (AMD EPYC).", "a search for a step's saddles with the learned potential PET-MAD (96 atoms): 1,634 s on 16 vCPUs (AMD EPYC).", "rev-vdW-DF2 search for a saddle and its ends in our DFT code, with the learned potential PET-MAD choosing the steps (96 atoms): 437 s on 16 vCPUs (AMD EPYC).", "rev-vdW-DF2 relaxation of a slab in our DFT code (90 atoms): 25 s on 16 vCPUs (AMD EPYC).", "rev-vdW-DF2 single point on a slab in our DFT code, with a search for lower electronic states, 3 runs (90 to 96 atoms): 59 to 505 s each on 16 vCPUs (AMD EPYC, Intel Xeon).", "r²SCAN+rVV10 single point on a slab in our DFT code, with a search for lower electronic states, 2 runs (90 to 96 atoms): 130 to 132 s each on 16 vCPUs (AMD EPYC).", "optB88-vdW single point on a slab in our DFT code, with a search for lower electronic states, 2 runs (90 to 96 atoms): 92 to 154 s each on 16 vCPUs (Intel Xeon).", "RPBE single point on a slab in our DFT code, with a search for lower electronic states, 2 runs (90 to 96 atoms): 38 to 57 s each on 16 vCPUs (AMD EPYC).", "searches for saddles and their ends with a learned potential, and not DFT (96 atoms): 24 s on one shared H100.", "rev-vdW-DF2 force constants of an adsorbate by finite differences in our DFT code (96 atoms): 602 s on 16 vCPUs (AMD EPYC)."]}